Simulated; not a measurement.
{"reaction": "Zr(MeCp)2Me(OMe) + HF → Zr(MeCp)2MeF + MeOH", "what": "Exchange of OMe in methoxo(methyl)bis(methylcyclopentadienyl)zirconium with HF, in the gas", "ligands": {"MeCp": "methylcyclopentadienyl", "Me": "methyl", "OMe": "methoxo"}, "about": "Each species is calculated as one uncharged molecule in vacuum, in its lowest form found, whatever its form in a real solid, liquid or vapour. Molecules are chosen to fill series, and some have never been made.", "series": ["Exchange of OMe in Zr(MeCp)2Me(OMe) with a co-reactant, in the gas"], "method": {"program": "The DFT code, in Gaussian basis sets, with all electrons and scalar relativity (X2C).", "structures": "Shapes, conformers and spins were searched with the learned potential OrbMol-v2. The lowest few of each spin were then relaxed in PBE0-D3(BJ), which also gave the harmonic vibrations. That used x2c-TZVPPall on C and H, and the energies' basis on other atoms.", "energies": "Single points on those structures, each with a search for lower electronic states, in x2c-TZVPPall (quadruple zeta from K on) with added diffuse functions, and with no counterpoise correction. Open shells are unrestricted, and so is a singlet where that lowers it. Each species has the spin that is lowest in ωB97M-V, which is the main method. ωB97M(2) is a double hybrid.", "CCSD(T)": "On restricted Hartree–Fock orbitals, in x2c-TZVPPall, plus MP2's change on going to x2c-QZVPPall with added diffuse functions. Hf to Hg instead have cc-pwCVTZ-PP and cc-pwCVQZ-PP, with core potentials. The valence is correlated, with any shells just under it, and the rest is frozen. It isn't extrapolated to a complete basis.", "thermal_terms": "An ideal gas at 1 bar, of rigid rotors with PBE0-D3(BJ)'s unscaled harmonic vibrations. The entropy of modes under about 100 cm⁻¹ is damped by Grimme's formula. Only one conformer counts, so entropies and free energies of floppy molecules are rough. All the methods share these terms, and the spin–orbit shift.", "charges_and_bond_orders": "Intrinsic charges and spin populations come from the DFT code's own form of intrinsic atomic orbitals, and bond orders are Wiberg–Mayer indices in similar orbitals.", "spin_orbit_coupling": "Its shift is that of self-consistent two-component PBE0, in a triple-zeta basis with spin–orbit core potentials on heavy atoms. A light degenerate radical has its first-order lowering instead, and a free F, Cl or Br atom has its hydride's shift plus that lowering (an atom's from the DFT code's built-in PBE atom)."}, "check_against_measurements": "This reaction counts as unchecked, as the check had too few cases like it. On 30 measured exchange enthalpies (nearly all the mean, per ligand, of replacing all of a centre's halides, methyls or hydrides with HF or water), ωB97M-V is off by a mean of 5 kJ/mol (11%), and passes the marks that were set beforehand.", "check_of_the_search": "Of 139 random reactions that were searched again, with 2.5 times the effort and other random starts, 0 of 263 species and 2 of 32 saddles came out over 4 kJ/mol lower. The largest fall in a barrier was 41 kJ/mol (13%). The reaction enthalpies moved by a mean of 0.1 kJ/mol (0.04%). That leaves out 1 whose repeat hadn't ended.", "products_less_reactants": {"enthalpy_at_298_K_kJ_per_mol": {"ωB97M-V": -50.4, "PBE0-D3(BJ)": -47.6, "r²SCAN-D4": -52.8, "ωB97M(2)": -46.8, "CCSD(T)": -41.2}, "agreement": "The 5 values agree on its sign. They span 12 kJ/mol, or 23% of ωB97M-V's.", "its_parts_kJ_per_mol": {"ωB97M-V electronic energy": -53.9, "spin–orbit shift": 0.0, "PBE0-D3(BJ) zero-point energy": 6.8, "heating to 298 K": -3.3}, "PBE0-D3(BJ)_entropy_at_298_K_J_per_mol_K": 26, "ωB97M-V_Gibbs_energy_at_1_bar_kJ_per_mol": {"298 K": -58, "500 K": -64, "700 K": -70}, "D3(BJ)_dispersion's_part_of_PBE0's_value_kJ_per_mol": 10.8}, "barrier": {"path": "One step, in the reactant's spin, in which one molecule of the co-reactant binds to the centre, and passes a hydrogen to the leaving ligand's donor atom. No other mechanism was searched, and one may be faster. Any complex of the two reactants isn't calculated here. Where a Lewis acid meets a base such as NH3 or H2O, the barrier from their complex can be higher by 100 kJ/mol or more.", "search": "It's the lowest found in 32 tries with the learned potential OrbMol-v2, refined in PBE0-D3(BJ). Only the potential's own saddle, which lies close by, was followed downhill to both sides.", "check_against_measurements": "This kind of step is unchecked, as the check had no such case. A check on 9 measured activation energies (of β-hydride elimination from alkyls of B, Al and Ga, and of the decay of SiH4, Si2H6 and GeH4) missed its marks, as only 5 gave a saddle in PBE0. With ωB97M-V added for such saddles, 9 of the same cases give one, and ωB97M-V is off by a mean of 10 kJ/mol (6.3%), and most on Si2H6, whose saddle lies under its products. Its changes between like molecules are 83% off, and too few are clear for a verdict.", "notes": ["The saddle lies below the separate reactants, which first bind to each other."], "from_the_separate_reactants_to_the_saddle_without_tunnelling": {"enthalpy_at_298_K_kJ_per_mol": {"ωB97M-V": -32.1, "PBE0-D3(BJ)": -30.9, "r²SCAN-D4": -38.1, "ωB97M(2)": -28.0, "CCSD(T)": -27.6}, "agreement": "The 5 values agree on its sign. They span 11 kJ/mol, or 33% of ωB97M-V's.", "its_parts_kJ_per_mol": {"ωB97M-V electronic energy": -31.8, "spin–orbit shift": 0.0, "PBE0-D3(BJ) zero-point energy": 6.1, "heating to 298 K": -6.4}, "PBE0-D3(BJ)_entropy_at_298_K_J_per_mol_K": -157, "ωB97M-V_Gibbs_energy_at_1_bar_kJ_per_mol": {"298 K": 15, "500 K": 47, "700 K": 80}, "D3(BJ)_dispersion's_part_of_PBE0's_value_kJ_per_mol": -10.1}, "saddle_in_PBE0-D3(BJ)": {"imaginary_wavenumber_cm⁻¹": 173, "breaking": [{"bond": "F–H", "length_Å": 1.064, "order": 0.44}, {"bond": "Zr–O", "length_Å": 2.105, "order": 0.56}], "forming": [{"bond": "O–H", "length_Å": 1.275, "order": 0.35}, {"bond": "Zr–F", "length_Å": 2.581, "order": 0.15}], "moving_hydrogen's_intrinsic_charge_e": 0.42, "centre's_intrinsic_charge_e": 1.38, "atoms_Å": "Zr 0.000 0.000 0.000; C -1.341 -1.245 -1.709; C -1.899 -1.639 -0.464; C -3.288 -1.367 0.004; C -0.911 -2.365 0.218; C 0.246 -2.437 -0.594; C -0.037 -1.771 -1.798; H -1.841 -0.647 -2.455; H -3.360 -1.442 1.090; H -3.982 -2.094 -0.424; H -3.618 -0.373 -0.297; H -1.013 -2.786 1.206; H 1.172 -2.926 -0.334; H 0.636 -1.650 -2.632; C 0.775 2.220 -0.934; C 1.518 2.045 0.248; C 1.448 2.895 1.470; C 2.358 0.923 0.047; C 2.135 0.419 -1.247; C 1.137 1.215 -1.854; H 0.004 2.959 -1.087; H 2.186 3.700 1.425; H 1.650 2.314 2.371; H 0.462 3.349 1.575; H 3.054 0.526 0.769; H 2.634 -0.429 -1.689; H 0.730 1.089 -2.846; C 0.981 -0.785 1.910; H 1.349 0.044 2.522; H 0.243 -1.330 2.506; H 1.822 -1.463 1.739; C -1.723 0.929 2.704; O -1.275 0.945 1.384; H -0.926 0.586 3.368; H -2.582 0.260 2.826; H -2.025 1.933 3.018; F -2.011 1.464 -0.688; H -1.911 1.384 0.369"}}, "rates": {"method": "Transition-state theory for this one path, with no tunnelling or recrossing, for a free precursor molecule in 100 Pa of the co-reactant. It's capped where the step or its reverse would outrun the collisions of hard spheres 5 Å across. Where the two bind by over about 90 kJ/mol, most of the precursor can be held as their complex, and reacts more slowly than this. It's the forward rate alone, in the high-pressure limit, so a small molecule at a reactor's pressure can be far slower, and a surface far faster. The rates aren't checked against measurements, and an error of 10 kJ/mol changes one 8-fold at 300 °C. The methods share their entropies, whose error can be tenfold too, and isn't in the spread.", "200 °C": {"log10_of_the_rate_per_s": {"ωB97M-V": 5.3, "PBE0-D3(BJ)": 5.1, "r²SCAN-D4": 5.9, "ωB97M(2)": 4.8, "CCSD(T)": 4.8}, "spread_across_methods_in_powers_of_ten": 1.2, "in_ωB97M-V": {"set_by": "the saddle", "ΔH_kJ_per_mol": -34, "log10_of_the_prefactor_of_exp(−ΔH/RT)_per_s": 1.5}}, "300 °C": {"log10_of_the_rate_per_s": {"ωB97M-V": 4.7, "PBE0-D3(BJ)": 4.6, "r²SCAN-D4": 5.2, "ωB97M(2)": 4.3, "CCSD(T)": 4.3}, "spread_across_methods_in_powers_of_ten": 1.0, "in_ωB97M-V": {"set_by": "the saddle", "ΔH_kJ_per_mol": -35, "log10_of_the_prefactor_of_exp(−ΔH/RT)_per_s": 1.5}}, "400 °C": {"log10_of_the_rate_per_s": {"ωB97M-V": 4.3, "PBE0-D3(BJ)": 4.2, "r²SCAN-D4": 4.7, "ωB97M(2)": 4.0, "CCSD(T)": 3.9}, "spread_across_methods_in_powers_of_ten": 0.8, "in_ωB97M-V": {"set_by": "the saddle", "ΔH_kJ_per_mol": -35, "log10_of_the_prefactor_of_exp(−ΔH/RT)_per_s": 1.6}}}, "species": [{"species": "Zr(MeCp)2Me(OMe)", "name": "methoxo(methyl)bis(methylcyclopentadienyl)zirconium", "formula": "C14H20OZr", "spin": "singlet", "starts_relaxed": {"by the learned potential": 32, "by DFT, until clearly higher": 2}, "in_PBE0-D3(BJ)": {"bonds_to_the_centre": [{"ligand": "MeCp", "count": 1, "binds": "by 5 of its 5 possible donor atoms", "distances_Å": {"Zr–C": [2.515, 2.541, 2.551, 2.553, 2.57]}, "sum_of_those_bonds'_orders": 1.12, "ligand's_intrinsic_charge_e": -0.31}, {"ligand": "MeCp", "count": 1, "binds": "by 5 of its 5 possible donor atoms", "distances_Å": {"Zr–C": [2.51, 2.522, 2.533, 2.543, 2.562]}, "sum_of_those_bonds'_orders": 1.15, "ligand's_intrinsic_charge_e": -0.29}, {"ligand": "Me", "count": 1, "distances_Å": {"Zr–C": 2.281}, "bond_order": 0.82, "relaxed_force_constant_N_per_m": 157, "ligand's_intrinsic_charge_e": -0.38}, {"ligand": "OMe", "count": 1, "distances_Å": {"Zr–O": 1.939}, "bond_order": 0.98, "relaxed_force_constant_N_per_m": 307, "ligand's_intrinsic_charge_e": -0.36}], "angles_degrees": {"C–Zr–MeCp": [103], "C–Zr–O": [98], "MeCp–Zr–MeCp": [130], "MeCp–Zr–O": [108, 109]}, "centre's_charge_e": {"intrinsic": 1.34, "Bader": 2.21}, "dipole_moment_D": 1.72, "highest_filled_level_eV": -6.19, "orbital_gap_eV": 5.75, "zero_point_energy_kJ_per_mol": 790.4, "entropy_at_298_K_J_per_mol_K": 577, "strongest_harmonic_infrared_bands_[cm⁻¹,km/mol]": [[807, 157], [821, 82], [1215, 386], [2982, 122], [3051, 101]], "atoms_Å": "Zr 0.000 0.000 0.000; C -1.431 -0.996 -1.813; C -2.045 -1.429 -0.616; C -3.398 -1.047 -0.125; C -1.136 -2.287 0.027; C 0.014 -2.426 -0.788; C -0.175 -1.641 -1.933; H -1.876 -0.330 -2.538; H -3.427 -1.022 0.964; H -4.147 -1.767 -0.466; H -3.692 -0.063 -0.493; H -1.287 -2.750 0.991; H 0.884 -3.021 -0.556; H 0.518 -1.530 -2.752; C 0.318 2.400 -0.744; C 1.297 2.195 0.251; C 1.376 2.875 1.575; C 2.206 1.238 -0.252; C 1.796 0.862 -1.546; C 0.619 1.578 -1.851; H -0.534 3.058 -0.658; H 2.086 3.707 1.542; H 1.710 2.190 2.356; H 0.408 3.277 1.873; H 3.069 0.859 0.273; H 2.295 0.152 -2.186; H 0.056 1.518 -2.769; C 1.390 -0.980 1.521; H 1.765 -0.230 2.225; H 0.830 -1.722 2.096; H 2.258 -1.485 1.087; C -2.056 1.685 1.907; O -1.277 0.758 1.247; H -1.771 1.747 2.964; H -3.118 1.415 1.863; H -1.949 2.688 1.473"}}, {"species": "HF", "name": "hydrogen fluoride", "formula": "HF", "smiles": "F", "spin": "singlet"}, {"species": "Zr(MeCp)2MeF", "name": "fluoro(methyl)bis(methylcyclopentadienyl)zirconium", "formula": "C13H17FZr", "spin": "singlet", "starts_relaxed": {"by the learned potential": 32, "by DFT, until clearly higher": 2}, "in_PBE0-D3(BJ)": {"bonds_to_the_centre": [{"ligand": "MeCp", "count": 1, "binds": "by 5 of its 5 possible donor atoms", "distances_Å": {"Zr–C": [2.509, 2.515, 2.528, 2.529, 2.543]}, "sum_of_those_bonds'_orders": 1.19, "ligand's_intrinsic_charge_e": -0.26}, {"ligand": "MeCp", "count": 1, "binds": "by 5 of its 5 possible donor atoms", "distances_Å": {"Zr–C": [2.5, 2.511, 2.53, 2.54, 2.559]}, "sum_of_those_bonds'_orders": 1.19, "ligand's_intrinsic_charge_e": -0.26}, {"ligand": "Me", "count": 1, "distances_Å": {"Zr–C": 2.273}, "bond_order": 0.82, "relaxed_force_constant_N_per_m": 160, "ligand's_intrinsic_charge_e": -0.37}, {"ligand": "F", "count": 1, "distances_Å": {"Zr–F": 1.944}, "bond_order": 0.76, "relaxed_force_constant_N_per_m": 306, "ligand's_intrinsic_charge_e": -0.53}], "angles_degrees": {"C–Zr–F": [100], "C–Zr–MeCp": [104], "F–Zr–MeCp": [106, 107], "MeCp–Zr–MeCp": [132]}, "centre's_charge_e": {"intrinsic": 1.43, "Bader": 2.23}, "dipole_moment_D": 2.26, "highest_filled_level_eV": -6.73, "orbital_gap_eV": 5.93, "zero_point_energy_kJ_per_mol": 686.9, "entropy_at_298_K_J_per_mol_K": 538, "strongest_harmonic_infrared_bands_[cm⁻¹,km/mol]": [[589, 84], [810, 131], [821, 69], [865, 56], [3051, 54]], "atoms_Å": "Zr 0.000 0.000 0.000; C -0.883 -0.804 -2.228; C -2.024 -0.576 -1.428; C -2.985 -1.608 -0.944; C -2.071 0.809 -1.162; C -0.982 1.434 -1.817; C -0.250 0.432 -2.479; H -0.539 -1.772 -2.562; H -3.676 -1.894 -1.740; H -2.460 -2.504 -0.610; H -3.579 -1.233 -0.109; H -2.829 1.307 -0.576; H -0.758 2.489 -1.816; H 0.646 0.579 -3.060; C -1.018 1.292 1.883; C -0.247 0.300 2.529; C -0.765 -0.820 3.363; C 1.102 0.559 2.219; C 1.172 1.729 1.428; C -0.139 2.188 1.223; H -2.094 1.373 1.928; H -0.649 -0.592 4.425; H -0.230 -1.746 3.151; H -1.824 -0.997 3.173; H 1.941 -0.049 2.522; H 2.072 2.176 1.038; H -0.429 3.064 0.665; C 2.129 -0.088 -0.789; H 2.811 -0.360 0.022; H 2.500 0.841 -1.231; H 2.195 -0.865 -1.558; F -0.228 -1.845 0.568"}}, {"species": "MeOH", "name": "methanol", "formula": "CH4O", "smiles": "CO", "spin": "singlet"}], "run_times": ["search over shapes, conformers and spins, with the learned potential OrbMol-v2, 4 runs (2 to 36 atoms): 10 to 291 s each on 4 vCPUs (AMD EPYC).", "PBE0-D3(BJ) relaxations and vibrations, in the DFT code, 2 runs (32 to 36 atoms): 410 to 672 s each on 16 vCPUs (AMD EPYC).", "single points in four functionals, with PBE0's charges and bond orders, in the DFT code, 3 runs (32 to 38 atoms): 232 to 366 s each on 16 vCPUs (AMD EPYC).", "PBE0-D3(BJ) relaxations and vibrations, in the DFT code, 2 runs (2 to 6 atoms): 4 to 16 s each on 4 vCPUs (AMD EPYC).", "single points in four functionals, with PBE0's charges and bond orders, in the DFT code, 2 runs (2 to 6 atoms): 9 to 20 s each on 4 vCPUs (AMD EPYC).", "PBE0 single points without and with spin–orbit coupling, in the DFT code, 3 runs (32 to 38 atoms): 39 to 50 s each on 16 vCPUs (AMD EPYC).", "CCSD(T) in a triple-zeta basis, and MP2 in a quadruple-zeta one, in the DFT code (36 atoms): 147 s on one H100.", "PBE0 single points without and with spin–orbit coupling, in the DFT code, 2 runs (2 to 6 atoms): 3 to 7 s each on 4 vCPUs (AMD EPYC).", "CCSD(T) in a triple-zeta basis, and MP2 in a quadruple-zeta one, in the DFT code, 2 runs (2 to 6 atoms): 3 to 5 s each on 4 vCPUs (AMD EPYC).", "CCSD(T) in a triple-zeta basis, and MP2 in a quadruple-zeta one, in the DFT code, 2 runs (32 to 38 atoms): 109 to 175 s each on one H200.", "search for the saddle point, with the learned potential OrbMol-v2 (38 atoms): 1,349 s on 4 vCPUs (AMD EPYC).", "PBE0-D3(BJ) saddle search and vibrations, in the DFT code (38 atoms): 566 s on 16 vCPUs (AMD EPYC)."]}